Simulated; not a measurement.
{"material": "amorphous SiO₂/largely crystalline HfO₂ with an oxide layer of 50% Gd and 50% Sc, at 3.6×10¹⁴ cations/cm²", "family": "thinner and thicker dipole layers between amorphous silica and largely crystalline hafnia", "design": {"dopant": "Gd", "codopant": "Sc", "share": 50, "cations": 4}, "added_cations_1e14_per_cm2": {"Gd": 1.81, "Sc": 1.81}, "method": "Learned potentials made this structure. NEP89 quenched the two films, and PET-MAD relaxed them, and then, with every mass set to 25 u, melted the middle of the stack at 5000 K, held it at 3200 K for 4.5 ps, cooled it to 1400 K in 9 ps and then to 100 K, and relaxed it. r²SCAN in VASP at 420 eV (PAW, Γ point, dipole correction) then relaxed it for up to 12 steps, towards 0.12 eV/Å. Atoms tagged 0 stayed where the potentials put them, and those tagged 2 moved as one body. A threshold shift is the vacuum step of a blank, which is the same stack with a layer of HfO₂, less this stack's. The learned potential is poor for open 4f shells, so it melted Y in place of Gd, and only the DFT relaxation tells the two apart. There Gd is trivalent, with its 4f electrons held in the core, so their levels are left out of the gap. Our DFT code has no PAW file of Eu, Gd or Yb with 4f in the core, so VASP calculated these cells. The undoped ones are our DFT code's. The blank's layer has as many cations as this one. What HSE06 adds to the blank is taken from a blank with eight. No cell was tested for whether bonds still join the silica to the hafnia.", "check_against_measurements": "At this dose the method failed its check. With La, Al and Y, mean shifts from the blank were 0.165 V off, where predicting no shift gives 0.166, though the three came out in the measured order. From the stack with no layer, which wasn't the check's zero, they were 0.05 V off. The measured values were interpolated or scaled from other doses, and the other elements and quantities are unchecked at this one. Measured with Gd alone, in other stacks: about −0.35 V from a cap of unknown dose, though +0.11 V without the gate's silicon overlayer (Caraveo-Frescas et al., Applied Physics Letters, 2012). Measured with Sc alone, in other stacks: −0.05 V for a whole film of its oxide, with fixed charge taken out (Adachi et al., ECS Transactions 11(4), 157, 2007).", "limits": "There is no silicon channel, gate metal or fixed charge, and the layer was put at the interface by hand. The potentials have no explicit long-range electrostatics. PET-MAD's energies favour large dipoles more than r²SCAN's do, so it probably exaggerates differences between layers. The slab's free faces can set its gap. The melt's height is fixed by an assumed volume for each oxide, which the added thickness mostly repeats.", "note": "This is one small glass. Its step scatters from glass to glass by 0.6 to 1.2 V, depending on the layer, so only the mean of many is a prediction. A state's shares are of its weight inside VASP's PAW spheres, and another division would give other shares.", "zero_of_the_shifts": "The blank only adds HfO₂ to HfO₂, which should shift nothing, yet its vacuum step lies 0.21 ± 0.05 V from that of the stack with no layer, for an unknown cause. So the zero of these shifts is unsure by about that much, and those from the blank were mostly more negative than the measured ones. This layer's mean shift is negative from the blank and positive from the stack with no layer, so the calculation doesn't show which way it moves a threshold.", "threshold_shift_of_all_cells_V": {"mean": -0.132, "standard_error": 0.083, "cells": 128, "mean_from_the_stack_with_no_layer": 0.081}, "r2SCAN": {"vacuum_step_hafnia_less_silica_eV": -2.222, "slab_gap_eV": 4.055, "highest_filled_state_shares": {"Si": 0.0, "O": 0.96, "Hf": 0.01, "Sc": 0.0, "Gd": 0.02}, "lowest_empty_state_shares": {"Si": 0.0, "O": 0.15, "Hf": 0.84, "Sc": 0.0, "Gd": 0.0}, "threshold_shift_V": 0.644, "largest_force_left_eV_per_angstrom": 0.138, "dopants": {"Gd": {"effective_coordination_number": 4.79, "oxygen_bond_angstrom": 2.237, "share_of_its_oxygens_on_Si": 0.5, "share_of_its_oxygens_on_Hf": 0.6}, "Sc": {"effective_coordination_number": 4.19, "oxygen_bond_angstrom": 2.052, "share_of_its_oxygens_on_Si": 0.56, "share_of_its_oxygens_on_Hf": 0.67}}, "Si_O_Si_bridges": 40, "oxygens_on_one_Si": 17, "O_O_bonds": 0}, "structure_from_the_learned_potentials": {"cell_angstrom": [10.5, 10.5, 28.0], "elements": "Si O O O O Si O Si O O O O O O O O Si O O O O Si Si O Si Si Si Si O O O O O O O O O Si O O O Si Si O O O Si O Si Si Si Si O O Si O O O O O O O Si Si O O Si Si O Si O O O O O O O Hf O O O O O O Hf Hf Hf Hf Hf Hf Hf O O Hf Hf Hf Hf Hf Hf Hf Hf Hf Hf O O O O O Hf O O O Hf O O Hf O O O O O O O O O O O O O Hf O O Hf O O O O O Hf O O O O O O O Sc O O Gd Sc O Gd O", "tags": "0000011001100101111111111000100010000001101111100111010010010100111111102211121211121211122221211111122122122111212211122212221222112222111221121111111111", "positions_angstrom": [[9.438, 1.567, 7.499], [3.667, 6.087, 7.658], [10.252, 8.343, 5.878], [7.912, 2.169, 7.652], [0.241, 3.894, 8.78], [3.521, 9.978, 15.403], [7.046, 5.408, 11.347], [0.986, 3.529, 7.406], [6.335, 0.138, 7.413], [4.979, 6.647, 12.066], [1.707, 7.727, 12.565], [3.45, 8.221, 9.181], [4.907, 9.695, 5.521], [9.135, 9.819, 13.997], [9.073, 8.654, 8.378], [0.408, 4.516, 13.61], [9.683, 4.731, 12.584], [6.367, 2.518, 11.832], [0.031, 8.145, 10.523], [2.089, 3.518, 15.255], [4.49, 0.66, 15.908], [9.166, 7.766, 9.681], [7.216, 2.864, 13.165], [2.7, 0.253, 12.338], [10.377, 5.067, 9.812], [6.342, 1.71, 7.768], [2.511, 9.424, 8.591], [1.383, 8.343, 6.082], [1.27, 1.982, 10.877], [2.467, 2.821, 7.529], [5.47, 8.047, 7.462], [5.261, 2.635, 6.952], [2.986, 5.064, 13.212], [9.355, 0.16, 6.718], [1.267, 4.969, 6.732], [10.402, 2.577, 6.643], [9.43, 6.233, 9.118], [3.481, 10.419, 5.933], [10.253, 1.352, 8.893], [2.114, 10.373, 9.814], [5.443, 6.475, 9.521], [2.72, 5.62, 6.412], [1.854, 4.809, 14.321], [9.744, 4.226, 11.055], [6.022, 2.034, 9.315], [7.935, 8.109, 10.623], [8.181, 8.773, 14.917], [7.583, 8.795, 6.133], [6.082, 9.27, 6.598], [5.309, 2.642, 10.622], [2.576, 1.002, 10.93], [0.638, 7.063, 11.549], [2.229, 6.995, 5.648], [9.055, 1.686, 11.506], [9.071, 9.065, 6.789], [2.196, 9.582, 5.363], [10.354, 3.25, 16.794], [1.453, 8.596, 7.688], [3.56, 4.339, 5.745], [10.44, 10.433, 11.85], [3.37, 10.364, 7.573], [1.131, 5.837, 10.586], [4.518, 7.212, 8.47], [3.714, 2.834, 6.432], [0.073, 1.474, 13.873], [8.347, 4.114, 13.251], [9.303, 0.782, 13.012], [5.549, 5.604, 10.875], [1.993, 6.328, 15.085], [10.339, 1.248, 10.6], [4.812, 4.192, 10.567], [3.457, 1.497, 5.502], [0.247, 9.732, 20.61], [3.751, 1.958, 20.819], [5.55, 5.774, 18.714], [9.11, 7.454, 15.167], [7.225, 0.838, 16.954], [7.25, 0.486, 22.199], [5.513, 3.195, 18.982], [7.245, 9.731, 20.612], [4.549, 3.744, 16.704], [3.339, 6.287, 17.673], [2.029, 0.581, 18.319], [5.497, 6.892, 22.63], [7.233, 4.72, 18.522], [3.749, 0.484, 22.198], [8.839, 1.964, 17.406], [7.255, 9.896, 18.457], [1.881, 7.333, 16.874], [1.998, 8.323, 21.095], [8.998, 3.076, 21.115], [8.996, 4.45, 22.584], [1.999, 1.636, 22.634], [9.086, 7.216, 17.211], [5.498, 8.322, 21.095], [0.288, 10.003, 18.424], [0.973, 1.884, 15.526], [5.541, 1.958, 17.13], [3.701, 6.883, 13.573], [3.902, 4.54, 18.49], [3.596, 9.955, 18.588], [7.247, 5.742, 22.209], [3.747, 5.743, 22.209], [5.29, 0.596, 18.579], [8.997, 6.891, 22.63], [5.496, 9.697, 22.562], [5.569, 8.618, 18.852], [1.996, 4.45, 22.584], [5.499, 3.074, 21.116], [2.01, 8.526, 18.932], [7.212, 3.358, 16.947], [0.257, 8.586, 16.996], [0.247, 5.742, 22.208], [4.922, 6.338, 15.082], [3.746, 4.482, 20.63], [0.249, 0.486, 22.198], [10.299, 0.72, 16.742], [8.968, 0.551, 18.857], [7.64, 8.832, 16.613], [0.247, 4.484, 20.628], [5.498, 4.45, 22.583], [7.248, 4.484, 20.629], [2.018, 3.73, 18.883], [0.248, 1.961, 20.819], [9.001, 9.695, 22.563], [1.997, 6.892, 22.628], [3.52, 8.908, 16.728], [3.748, 7.206, 20.813], [0.247, 7.205, 20.811], [8.998, 8.321, 21.095], [7.248, 6.027, 16.8], [8.96, 3.242, 18.999], [2.0, 3.074, 21.115], [8.999, 1.634, 22.637], [7.248, 7.205, 20.812], [7.25, 1.96, 20.82], [0.448, 6.046, 17.314], [6.134, 3.321, 14.268], [0.144, 4.428, 18.448], [5.501, 1.635, 22.637], [1.999, 9.697, 22.563], [8.968, 5.736, 18.685], [8.875, 8.5, 18.878], [3.743, 9.731, 20.61], [2.037, 0.132, 15.173], [3.568, 8.898, 14.198], [1.402, 9.762, 13.226], [9.756, 6.419, 12.374], [7.97, 1.524, 13.69], [7.474, 7.196, 12.407], [5.983, 4.667, 15.566], [3.945, 1.777, 10.7], [5.416, 7.298, 17.092], [6.858, 8.453, 14.093]]}, "structure_after_r2SCAN": {"cell_angstrom": [10.5, 10.5, 28.0], "elements": "Si O O O O Si O Si O O O O O O O O Si O O O O Si Si O Si Si Si Si O O O O O O O O O Si O O O Si Si O O O Si O Si Si Si Si O O Si O O O O O O O Si Si O O Si Si O Si O O O O O O O Hf O O O O O O Hf Hf Hf Hf Hf Hf Hf O O Hf Hf Hf Hf Hf Hf Hf Hf Hf Hf O O O O O Hf O O O Hf O O Hf O O O O O O O O O O O O O Hf O O Hf O O O O O Hf O O O O O O O Sc O O Gd Sc O Gd O", "tags": "0000011001100101111111111000100010000001101111100111010010010100111111102211121211121211122221211111122122122111212211122212221222112222111221121111111111", "positions_angstrom": [[9.438, 1.567, 7.499], [3.667, 6.087, 7.658], [10.252, 8.343, 5.878], [7.912, 2.169, 7.652], [0.241, 3.894, 8.78], [3.348, 9.881, 15.157], [6.816, 5.371, 11.539], [0.986, 3.529, 7.406], [6.335, 0.138, 7.413], [4.656, 6.62, 11.86], [1.523, 7.619, 12.575], [3.45, 8.221, 9.181], [4.907, 9.695, 5.521], [9.097, 9.7, 13.816], [9.073, 8.654, 8.378], [0.18, 4.404, 13.557], [9.43, 4.624, 12.552], [6.188, 2.462, 11.826], [-0.08, 8.086, 10.586], [1.942, 3.406, 15.132], [4.286, 0.613, 15.566], [9.099, 7.746, 9.665], [7.037, 2.644, 13.167], [2.584, 0.25, 12.322], [10.28, 5.011, 9.814], [6.342, 1.71, 7.768], [2.511, 9.424, 8.591], [1.383, 8.343, 6.082], [1.193, 1.997, 10.882], [2.467, 2.821, 7.529], [5.47, 8.047, 7.462], [5.261, 2.635, 6.952], [2.761, 4.938, 13.047], [9.355, 0.16, 6.718], [1.267, 4.969, 6.732], [10.402, 2.577, 6.643], [9.43, 6.233, 9.118], [3.481, 10.419, 5.933], [10.253, 1.352, 8.893], [2.046, 10.356, 9.801], [5.485, 6.429, 9.459], [2.72, 5.62, 6.412], [1.663, 4.688, 14.192], [9.517, 4.18, 11.0], [6.003, 1.989, 9.314], [7.822, 8.041, 10.559], [7.997, 8.814, 14.756], [7.583, 8.795, 6.133], [6.082, 9.27, 6.598], [5.205, 2.601, 10.559], [2.484, 0.996, 10.911], [0.453, 6.947, 11.58], [2.229, 6.995, 5.648], [8.954, 1.664, 11.432], [9.071, 9.065, 6.789], [2.196, 9.582, 5.363], [10.162, 3.148, 16.551], [1.453, 8.596, 7.688], [3.56, 4.339, 5.745], [10.35, 10.412, 11.705], [3.37, 10.364, 7.573], [1.006, 5.73, 10.659], [4.518, 7.212, 8.47], [3.714, 2.834, 6.432], [-0.059, 1.429, 13.752], [8.12, 3.951, 13.278], [9.211, 0.7, 12.875], [5.409, 5.568, 10.82], [1.816, 6.205, 14.945], [10.276, 1.256, 10.56], [4.725, 4.148, 10.449], [3.457, 1.497, 5.502], [0.026, 9.594, 20.301], [3.53, 1.82, 20.509], [5.324, 5.663, 18.496], [8.733, 7.343, 14.894], [7.034, 0.782, 16.665], [7.029, 0.348, 21.89], [5.297, 3.074, 18.67], [7.024, 9.594, 20.303], [4.448, 3.779, 16.415], [3.114, 6.181, 17.441], [1.785, 0.476, 18.052], [5.276, 6.755, 22.321], [7.01, 4.625, 18.257], [3.528, 0.346, 21.888], [8.638, 1.879, 17.141], [7.017, 9.849, 18.18], [1.662, 7.268, 16.685], [1.777, 8.185, 20.786], [8.777, 2.938, 20.805], [8.775, 4.312, 22.274], [1.778, 1.498, 22.325], [8.872, 7.108, 16.957], [5.277, 8.185, 20.785], [0.036, 9.881, 18.137], [0.848, 1.766, 15.391], [5.376, 1.92, 16.684], [3.457, 6.774, 13.378], [3.702, 4.427, 18.202], [3.393, 9.908, 18.312], [7.026, 5.604, 21.9], [3.526, 5.605, 21.899], [5.05, 0.521, 18.15], [8.776, 6.754, 22.32], [5.275, 9.559, 22.252], [5.355, 8.553, 18.605], [1.775, 4.312, 22.274], [5.278, 2.937, 20.806], [1.779, 8.416, 18.63], [7.084, 3.311, 16.693], [0.016, 8.484, 16.69], [0.026, 5.604, 21.898], [4.821, 6.244, 14.772], [3.525, 4.345, 20.32], [0.028, 0.348, 21.888], [10.089, 0.62, 16.513], [8.729, 0.446, 18.584], [7.553, 8.834, 16.427], [0.026, 4.346, 20.319], [5.276, 4.313, 22.274], [7.027, 4.347, 20.319], [1.809, 3.619, 18.592], [0.027, 1.823, 20.51], [8.78, 9.557, 22.253], [1.776, 6.754, 22.319], [3.343, 8.841, 16.503], [3.527, 7.068, 20.504], [0.026, 7.068, 20.502], [8.777, 8.184, 20.786], [7.027, 5.969, 16.581], [8.764, 3.136, 18.727], [1.779, 2.937, 20.805], [8.778, 1.497, 22.327], [7.026, 7.068, 20.502], [7.029, 1.822, 20.511], [0.239, 5.981, 17.103], [5.959, 2.882, 14.362], [-0.064, 4.329, 18.173], [5.28, 1.497, 22.328], [1.778, 9.56, 22.254], [8.75, 5.618, 18.401], [8.687, 8.383, 18.62], [3.522, 9.593, 20.3], [1.832, -0.017, 15.018], [3.393, 8.773, 13.997], [1.25, 9.673, 13.095], [9.556, 6.317, 12.359], [7.844, 1.312, 13.588], [7.332, 7.257, 12.42], [5.915, 4.612, 15.251], [3.853, 1.737, 10.624], [5.139, 7.179, 16.86], [6.629, 8.704, 13.954]]}, "run_times": ["melt and quench of 2 cells with the learned potential PET-MAD, 64 runs (154 atoms): 2,725 to 5,747 s each on 4 vCPUs (AMD EPYC, Intel Xeon).", "r²SCAN relaxation in VASP, 128 runs (154 atoms): 889 to 4,118 s each on 16 vCPUs (AMD EPYC, Intel Xeon).", "HSE06 single point in VASP, 4 runs (154 atoms): 1,072 to 1,148 s each on 16 vCPUs (AMD EPYC, Intel Xeon)."]}